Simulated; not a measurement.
{"formula": "InGa3O6", "space_group": "P-1", "property": "surface energy and band edges", "of": {"face": "(0 1 0)", "termination": "O, with InGaO3 at 0.20 Å beneath it as cut"}, "method": {"name": "r²SCAN on a slab, with HSE06 for the band edges that are marked so", "program": "dft", "known_error": "In our tests on ten faces, ionisation energies were on average 0.4 eV off in HSE06 and 0.8 in r²SCAN, and up to 1.1 and 1.7 too low (MgO), and seven faces' affinities 0.3 and 0.4 eV off on average, and up to 0.9 and 1.2; the surface energy is untested."}, "notes": ["The cut breaks 5.4 Ga–O (2.07 Å) and 5.4 In–O (2.19 Å) bonds per nm², for the two new faces together.", "The slab is bare and stoichiometric. A learned potential (PET-OMat) chose its cut and starting positions, from which r²SCAN relaxed it, with its middle held. A reconstruction may have been missed.", "The remaining notes are on the crystal's structure and ground state.", "The gap in r²SCAN is typically 20 to 30% too narrow, by our tests."], "values": {"surface_energy_J_per_m2": 0.6, "ionisation_energy_eV": 6.94, "electron_affinity_eV": 4.3, "ionisation_energy_hse06_eV": 7.72, "electron_affinity_hse06_eV": 3.95, "gap_at_face_eV": 2.64, "tensile_surface_stress_averaged_over_directions_N_per_m": 2.1, "outer_atoms_move_out_from_slab_middle_A": {"O": -0.08}}, "structure": {"cell": {"a": 6.289, "b": 6.498, "c": 6.677, "alpha": 72, "beta": 61.95, "gamma": 75.79}, "sites": [["In", "2i", 0.0768, 0.3118, 0.195], ["Ga", "2i", 0.1081, 0.1729, 0.7089], ["Ga", "2i", 0.4052, 0.8117, 0.2941], ["Ga", "2i", 0.4222, 0.6883, 0.8169], ["O", "2i", 0.0628, 0.6664, 0.0614], ["O", "2i", 0.1295, 0.9665, 0.2635], ["O", "2i", 0.2392, 0.3233, 0.4042], ["O", "2i", 0.3013, 0.6778, 0.6035], ["O", "2i", 0.3683, 0.0101, 0.7688], ["O", "2i", 0.4555, 0.3527, 0.9321]], "relaxed_in": "r²SCAN", "starting_structure": "an ordered model of a disordered alloy, made by putting other elements into a structure from the Materials Project or the Crystallography Open Database and relaxing it with the learned potential PET-OMat", "slab": {"atoms": 60, "thickness_A": 18.4, "surface_cell": {"a": 6.29, "b": 6.68, "gamma": 118.1}}}, "ground_state": {"method": "r²SCAN", "program": "dft", "energy_above_hull_meV_per_atom": 12, "magnetic_order": "none"}, "run_times": {"this_property": ["The learned potential PET-OMat, first guess at the structure, which DFT may not use (20 atoms): 13 s on 4 vCPUs (Intel Xeon).", "The learned potential PET-OMat, screening and relaxations of candidate slabs, 4 runs: from 2.5 min (at most 128 atoms, 1 face) to 7.5 min (at most 128 atoms, 13 faces) on 16 vCPUs, summing to 20 min.", "r²SCAN relaxation in a fixed cell (40 atoms, 9 k-points, cell with vacuum, 4 steps): 75 s on 4 vCPUs (Intel Xeon Platinum 8259CL).", "r²SCAN relaxation in a fixed cell, 4 runs (9 k-points, cell with vacuum): from 19 s (40 atoms, 9 steps) to 41 s (100 atoms, 5 steps) on 16 vCPUs (AMD EPYC), summing to 1.7 min.", "r²SCAN single point, 8 runs: from 7 s (20 atoms, 72 k-points) to 41 s (100 atoms, 12 k-points, cell with vacuum) on 16 vCPUs (AMD EPYC), summing to 2.0 min.", "r²SCAN single point, 2 runs: 14 s (20 atoms, 48 k-points) and 18 s (40 atoms, 4 k-points, cell with vacuum) on 4 vCPUs (AMD EPYC).", "r²SCAN single point with band energies, 2 runs (12 k-points, bands at 20 k-points, cell with vacuum): 36 s (60 atoms) and 79 s (100 atoms) on 16 vCPUs (AMD EPYC).", "r²SCAN single point with band energies, 2 runs (20 atoms, bands at 1 k-point): 12 s (36 k-points) and 14 s (48 k-points) on 4 vCPUs (AMD EPYC).", "HSE06 single point with band energies (20 atoms, 48 k-points, bands at 3 k-points): 76 s on 16 vCPUs (AMD EPYC).", "HSE06 single point, 2 runs (4 k-points, cell with vacuum): 3.4 min (40 atoms) and 14 min (60 atoms) on 16 vCPUs (AMD EPYC).", "Together these used 12 vCPU-hours.", "These runs were for 3 cuts of its faces together."]}}